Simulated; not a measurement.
{"formula": "V2CoSi", "space_group": "Ama2", "property": "magnetocrystalline anisotropy and orbital moments", "method": {"name": "r²SCAN with spin–orbit coupling, in the projected form, by second variation, summed by tetrahedra, without the spins' canting", "program": "dft", "known_error": "On 20 ferromagnetic metals in our tests, given their measured structures and orders, it had the measured easy direction for 16 and the anisotropy constant within a factor of two for 10, but another order can reverse its sign. r²SCAN has no unique form for spins that can tilt. On 60 random magnets with small cells, in the DFT code but with smearing, older PAW data and coarser k-meshes, the spin–orbit part in its multicollinear form, which we trust less, differed from the projected form's by a median of 21%, and had the other sign for 6."}, "notes": ["The anisotropy field is 2K/M, the magnetic hardness is √(K/μ₀M²), and the bound on the energy product is for a coercivity as large as that field.", "The anisotropy is for 0 K, and includes the dipolar energy. We haven't tested the orbital moments against measurements.", "An element's sites are numbered as they come in the structure.", "The remaining notes are on the crystal's structure and ground state.", "r²SCAN puts the magnetic metals Cr, Fe and Co too low in energy beside many of their compounds, so one that has been made can seem unstable, most of all where that element is among its competing phases.", "r²SCAN can give a metal moments that are too large, or that the real one lacks, and can choose the wrong order."], "values": {"anisotropy_constant_MJ_per_m3": 0.1, "anisotropy_energy_meV_per_magnetic_atom": 0.03, "easy_axis": "a", "hard_axis": "c", "direction_is_clear_of_the_k_point_error": true, "anisotropy_field_T": 1.1, "magnetic_hardness_parameter": 1.54, "bound_on_the_energy_product_kJ_per_m3": 11, "spin_magnetisation_T": 0.23, "orbital_moments_μB": {"spins along a": {"V2": 0.005, "Co": 0.032}, "spins along b": {"V2": 0.002, "Co": 0.034}}}, "structure": {"cell": {"a": 4.478, "b": 6.508, "c": 6.551}, "sites": [["V", "4a", 0, 0, 0], ["V", "4b", 0.25, 0.1139, 0.3712], ["Co", "4b", 0.25, 0.3689, 0.1208], ["Si", "4b", 0.25, 0.2403, 0.7421]], "relaxed_in": "r²SCAN", "starting_structure": "a guess, made by putting other elements into another crystal's structure, and relaxing or resizing it with learned potentials"}, "ground_state": {"method": "r²SCAN", "program": "dft", "energy_above_hull_meV_per_atom": 85, "magnetic_order": "ferromagnetic"}, "notes_on_the_results": {"notes": ["Spin–orbit coupling is added to the collinear state by second variation. In r²SCAN the spin moments within atomic spheres are V2 0.12, Co 0.89 μB.", "The easiest direction is a. Spins along b cost 0.0302 meV per magnetic atom more, and along c, the hardest, 0.0847. The barrier between the first two is K = 0.101 MJ/m³, to within about 0.038 from the k-points and how they are summed.", "In meV per magnetic atom, the energy along b less that along a is made of +0.0289 from spin–orbit coupling in second variation with smearing, +0.0004 from removing the smearing and +0.0010 from the dipolar fields between the atoms (without a sample's shape). Half the change in each element's spin–orbit energy is V −0.0101, Co +0.0399, Si −0.0015. That splits what two elements cause together equally between them, and would add up to the first part if second order were exact.", "Orbital moments are means over a site's atoms, projected on orthogonalised (Löwdin) atomic orbitals, in second variation, and positive where parallel to the atom's spin.", "The dipolar part is summed over the spin density of the run without spin–orbit coupling. It leaves out each atom's field on itself, taking an atom to be all the points that lie nearest to it. With touching spheres as the atoms, it would be +0.0008 meV per magnetic atom, in place of +0.0010.", "In its projected form, r²SCAN sees the spin density only along the direction that is being tested, so a tilt of the spins away from that direction has no exchange field. Symmetry lets the spins cant when they lie along some of these directions. The projected form leaves out the energy of that canting, which can exceed the whole anisotropy, and reverse its sign.", "The finest k-mesh has 11,664 points. The directions' energies are summed on it by tetrahedra, which have no smearing but converge more slowly with the k-mesh. The density, the spin and orbital moments and the elements' shares have a Gaussian smearing of 0.1 eV. The PAW data and the cutoff, of 561 eV, are the defaults of the DFT code."]}, "run_times": {"this_property": ["r²SCAN single point (8 atoms, 432 k-points, spin-polarised): 48 s on 4 vCPUs (Intel Xeon).", "NumPy and SciPy, dipolar sum over the spin density: 4 s on 4 vCPUs (Intel Xeon).", "r²SCAN single point with force-theorem magnetic anisotropy, continued from the converged state, 2 runs (8 atoms, 432 k-points, spin-polarised): 6.5 min (3,456-point k-mesh for the non-self-consistent bands) and 14 min (11,664-point k-mesh for the non-self-consistent bands) on 4 vCPUs (Intel Xeon).", "Together these used 84 vCPU-minutes."]}}